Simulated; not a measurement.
{"formula": "Ni2BiTe", "space_group": "Pbcm", "property": "relaxed structure and formation energy", "method": {"name": "r²SCAN", "program": "dft", "known_error": "On compounds other than oxides and halides in our tests, it missed measured formation enthalpies by 0.06 eV per atom and volumes by 1.6% on average. Its competing phases and elements may have used any of our builds. Put on one zero, their energies agreed within 0.13 meV per atom in nine of ten, but about one magnetic run in fifty ended in another state."}, "notes": ["A learned potential took the relaxation's first steps, and DFT finished it. No distortion of lower symmetry was looked for, except any that an order of spins or orbitals brings, so the crystal may be unstable against one.", "The values with spin–orbit coupling rest on a further run, with no atom moved. All the others leave it out. In our tests on four compounds of Pb, formation energies lay 0.12 eV per atom below measured enthalpies on average without the coupling, and 0.03 below with it.", "The hull is built from a list of measured and predicted phases of these elements, in the same method. Most of those were relaxed by a learned potential and then loosely by DFT, which in a few left the potential's cell as it was.", "In our tests the cohesive energies of 22 transition metals missed by 0.4 eV per atom on average, and a compound carries its elements' errors in proportion.", "Without spin–orbit coupling, which lowers free atoms of Tl, Pb, Bi and Po, the cohesive energy is too high.", "The states at the Fermi level are averaged over about 0.1 eV.", "A label such as Ni1 counts that element's sites, in the structure's order.", "The formation energy is relative to ferromagnetic fcc Ni, rhombohedral Bi and trigonal Te."], "structure": {"cell": {"a": 8.109, "b": 7.01, "c": 5.267}, "sites": [["Ni", "4c", 0.1096, 0.25, 0], ["Ni", "4c", 0.6426, 0.25, 0], ["Bi", "4d", 0.3786, 0.0902, 0.25], ["Te", "4d", 0.1269, 0.576, 0.25]], "relaxed_in": "r²SCAN", "before_relaxation": {"source": "a calculated one from the Alexandria database", "space_group": "Pbcm", "cell": {"a": 8.199, "b": 7.094, "c": 5.271}, "sites": [["Ni", "4c", 0.1078, 0.25, 0], ["Ni", "4c", 0.6447, 0.25, 0], ["Bi", "4d", 0.3782, 0.0905, 0.25], ["Te", "4d", 0.1265, 0.5752, 0.25]]}}, "values": {"formation_energy_eV_per_atom": -0.083, "energy_above_hull_meV_per_atom": 35, "cohesive_energy_eV_per_atom": 3.55, "band_gap_eV": 0.0, "states_at_fermi_level_per_eV_per_atom": 0.57, "unenhanced_sommerfeld_coefficient_mJ_per_K2_per_mol_of_atoms": 1.34, "density_g_per_cm3": 10.07, "volume_Å3_per_atom": 18.71, "magnetic_order": "none", "formation_energy_with_spin_orbit_eV_per_atom": -0.05, "band_gap_with_spin_orbit_eV": 0.0, "states_at_fermi_level_with_spin_orbit_per_eV_per_atom": 0.55, "dimensions_of_bonding": 3, "is_polar": false, "nearest_neighbours_Å": {"Ni–Te": 2.59, "Ni–Bi": 2.73}, "neighbours": {"Ni1": "4 Te (2 at 2.63 and 2 at 2.64 Å), 2 Ni at 2.63 Å and 2 Bi at 2.78 Å", "Ni2": "2 Te at 2.59 Å, 2 Ni at 2.63 Å and 4 Bi (2 at 2.73 and 2 at 2.75 Å)", "Bi": "6 Ni (2 at 2.73, 2 at 2.75 and 2 at 2.78 Å)", "Te": "6 Ni (2 at 2.59, 2 at 2.63 and 2 at 2.64 Å)"}, "shortest_distances_of_other_pairs_Å": {"Bi–Bi": 3.46}, "lowest_mixture_of_other_formulas": [{"formula": "BiNiTe", "space_group": "Pmn2_1", "share_of_atoms": 0.75, "formation_energy_eV_per_atom": -0.157, "structure_is_from": "OQMD"}, {"formula": "Ni", "share_of_atoms": 0.25}], "energy_above_that_mixture_meV_per_atom": 35}, "notes_on_the_results": {"notes": ["Through its 4 Te, Ni1 shares edges with 5 Ni, and corners with 10 Ni (Ni–Te–Ni 101 to 134°). Through its 2 Te, Ni2 shares an edge with 1 Ni, and corners with 8 Ni (Ni–Te–Ni 61 to 134°). That count leaves out Bi.", "Another structure of this formula, one built by analogy in space group P-6m2, lies 1 meV per atom below the crystal, which counts as a tie, and has nearly the same volume.", "No lower state came from starting with parallel or opposed spins."]}, "run_times": {"relaxation_and_ground_state": ["The learned potential PET-OMat, first guess at the structure, which DFT may not use (16 atoms): 10 s on 4 vCPUs (AMD EPYC).", "r²SCAN single point, 2 runs (16 atoms): 13 s (36 k-points, spin-polarised) and 14 s (120 k-points, light settings) on 4 vCPUs (AMD EPYC).", "r²SCAN single point, 10 runs (16 atoms): from 9 s to 38 s (both of those: 120 k-points, spin-polarised, light settings) on 16 vCPUs, summing to 3.0 min.", "r²SCAN relaxation (16 atoms, 144 k-points, 5 steps): 17 s on 16 vCPUs (AMD EPYC).", "r²SCAN single point with band energies (16 atoms, 160 k-points, bands at 148 k-points): 43 s on 16 vCPUs (Intel Xeon).", "r²SCAN single point with density of states (16 atoms, 64 k-points, 512-point k-mesh for the density of states): 33 s on 16 vCPUs (Intel Xeon).", "r²SCAN+SOC single point with density of states (16 atoms, 64 k-points, 512-point k-mesh for the density of states): 94 s on 16 vCPUs (Intel Xeon).", "Together these used 1.7 vCPU-hours."]}}